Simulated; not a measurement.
{"formula": "YbFe4Ge2", "space_group": "P4_2/mnm", "property": "relaxed structure and formation energy", "method": {"name": "r²SCAN", "program": "our DFT code", "known_error": "On magnetic metals in our tests, it missed measured formation enthalpies by 0.08 eV per atom and volumes by 2% on average. Its competing phases and elements may have used any of our builds. Put on one zero, their energies agreed within 0.13 meV per atom in nine of ten, but about one magnetic run in fifty ended in another state."}, "notes": ["A learned potential took the relaxation's first steps, and DFT finished it. No distortion of lower symmetry was looked for, except any that an order of spins or orbitals brings, so the crystal may be unstable against one.", "The values with spin–orbit coupling rest on a further run, with no atom moved and the spins started along c. All the others leave it out. In our tests on six compounds, our DFT code and VASP differed by 0.01 eV per atom on average in the coupling's effect on the formation energy.", "The hull is built from a list of measured and predicted phases of these elements, in the same method. Most of those were relaxed by a learned potential and then loosely by DFT, which in a few left the potential's cell as it was.", "In our tests the cohesive energies of 22 transition metals missed by 0.4 eV per atom on average, and a compound carries its elements' errors in proportion.", "The states at the Fermi level are averaged over about 0.1 eV.", "The formation energy is relative to fcc Yb, ferromagnetic bcc Fe and diamond Ge.", "A real form can lie above another if it is made at high pressure or temperature. DFT can also misrank two forms, as r²SCAN puts rutile above anatase, and hcp Co above bcc.", "r²SCAN binds trivalent Yb too weakly, by about 0.6 eV for each Yb atom beyond its usual error, and divalent YbCl₂ by 0.4, in our tests against measurement. It also puts Yb's filled 4f levels too high, which narrows the gap of a compound of divalent Yb or closes it. r²SCAN puts the magnetic metals Cr, Fe and Co too low in energy beside many of their compounds, so one that has been made can seem unstable, most of all where that element is among its competing phases. In our tests, the formation energies of CoSb, Co₂P, Zr₂Co, HfCo₂, FeGe, FeSi and Cr₃Si lay about 0.1 to 0.2 eV per atom above measured ones, but those of Pt's alloys with Cr or Fe (CrPt₃, FePt, FePt₃ and Fe₃Pt) lay about as far below.", "r²SCAN can give a metal moments that are too large, or that the real one lacks, and can choose the wrong order."], "caution": "Some of these results are doubtful; see the notes after them.", "values": {"formation_energy_eV_per_atom": -0.208, "energy_above_hull_meV_per_atom": 75, "cohesive_energy_eV_per_atom": 4.27, "band_gap_eV": 0.0, "states_at_fermi_level_per_eV_per_atom": 0.7, "unenhanced_sommerfeld_coefficient_mJ_per_K2_per_mol_of_atoms": 1.65, "density_g_per_cm3": 8.48, "volume_Å3_per_atom": 15.15, "magnetic_order": "ferromagnetic", "kind_of_order_is_decided_in_this_method": true, "net_moment_μB_per_formula_unit": 10.21, "formation_energy_with_spin_orbit_eV_per_atom": -0.218, "band_gap_with_spin_orbit_eV": 0.0, "states_at_fermi_level_with_spin_orbit_per_eV_per_atom": 1.07, "dimensions_of_bonding": 3, "is_polar": false, "nearest_neighbours_Å": {"Fe–Ge": 2.44, "Yb–Ge": 2.95}, "neighbours": {"Yb": "6 Ge (4 at 2.95 and 2 at 3.16 Å), 8 Fe at 3.27 Å and 2 Yb at 3.43 Å", "Fe": "3 Ge (2 at 2.44 and 1 at 2.49 Å), 6 Fe (4 at 2.55, 1 at 2.66 and 1 at 3.06 Å) and 2 Yb at 3.27 Å", "Ge": "6 Fe (4 at 2.44 and 2 at 2.49 Å) and 3 Yb (2 at 2.95 and 1 at 3.16 Å)"}, "shortest_distances_of_other_pairs_Å": {"Ge–Ge": 3.43}, "lowest_mixture_of_other_formulas": [{"formula": "Fe3Ge", "space_group": "Pm-3m", "share_of_atoms": 0.476, "formation_energy_eV_per_atom": -0.075, "structure_is_from": "the Materials Project"}, {"formula": "YbGe", "space_group": "Cmcm", "share_of_atoms": 0.286, "formation_energy_eV_per_atom": -0.823, "structure_is_by_analogy": true}, {"formula": "Fe9Ge", "space_group": "C2/m", "share_of_atoms": 0.238, "formation_energy_eV_per_atom": -0.05, "structure_is_by_analogy": true}], "energy_above_that_mixture_meV_per_atom": 75}, "measured": ["Measured at an unlisted temperature: a = 7.228 Å and c = 3.876 Å (Izvestiya Akademii Nauk SSSR, Neorganicheskie Materialy 31, 988, 1995; COD 1536598). The relaxed volume is 4.8% larger. In the measured cell, the relaxed fractional coordinates put every atom within 0.17 Å of its measured place.", "Measured: volume 14.47 Å³/atom (diffraction)."], "structure": {"cell": {"a": 7.865, "c": 3.43}, "sites": [["Yb", "2a", 0, 0, 0], ["Fe", "8i", 0.1533, 0.5719, 0], ["Ge", "4f", 0.2841, 0.2841, 0]], "relaxed_in": "r²SCAN", "before_relaxation": {"source": "a measured one from the Crystallography Open Database", "space_group": "P4_2/mnm", "cell": {"a": 7.228, "c": 3.876}, "sites": [["Yb", "2a", 0, 0, 0], ["Fe", "8i", 0.142, 0.592, 0], ["Ge", "4f", 0.2854, 0.2854, 0]]}}, "notes_on_the_results": {"notes": ["The crystal's relaxation moved far from the starting structure.", "Its cell's c ends 12% shorter than in the measured structure from which it began, which is beyond the usual error.", "Another structure of this formula, one built by analogy with a form of ErFe₄Ge₂, in space group Pnnm, lies 24 meV per atom below the crystal. That structure has a formation energy of −0.232 eV per atom and 15.0 Å³ per atom, and is listed with 14 atoms in its primitive cell. On its own mesh of k-points, that structure's gap is zero in r²SCAN.", "Spin–orbit coupling's change in the states at the Fermi level is so large that it may come from a sharp peak in the density of states, and is then unreliable."]}, "run_times": {"relaxation_and_ground_state": ["Our DFT code, r²SCAN single point, 15 runs (14 atoms): from 12 s (160 k-points, light settings) to 44 s (160 k-points, spin-polarised, light settings) on 4 vCPUs (AMD EPYC), summing to 6.8 min.", "Our DFT code, r²SCAN single point, 14 runs (spin-polarised): from 21 s (14 atoms, 448 k-points) to 95 s (28 atoms, 224 k-points) on 16 vCPUs, summing to 8.0 min.", "Our DFT code, r²SCAN relaxation, 7 runs (spin-polarised): from 15 s (14 atoms, 180 k-points, 2 steps) to 86 s (28 atoms, 96 k-points, 8 steps) on 16 vCPUs (AMD EPYC), summing to 5.2 min.", "Our DFT code, r²SCAN single point with band energies (14 atoms, 448 k-points, bands at 128 k-points, spin-polarised): 31 s on 16 vCPUs (AMD EPYC).", "Our DFT code, r²SCAN single point with density of states (14 atoms, 108 k-points, 864-point k-mesh for the density of states, spin-polarised): 34 s on 16 vCPUs (AMD EPYC).", "Our DFT code, r²SCAN+SOC single point with density of states (14 atoms, 108 k-points, 864-point k-mesh for the density of states): 72 s on 16 vCPUs (AMD EPYC).", "Together these used 4.6 vCPU-hours."]}}